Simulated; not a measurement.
{"material": "amorphous Ta₃₁Hf₂₈Ti₂₁Ge₂₀ oxide", "nominal_atomic_percent": {"Ge": 6.34, "Hf": 8.87, "O": 68.3, "Ta": 9.83, "Ti": 6.66}, "how_its_cells_were_made": "The learned potential PET-MAD-S 1.6 cooled 6 melts of about 102 atoms (starting temperature 3900 to 4400 K) at 86 to 97 K/ps, with its pressure corrected to DFT's, to 45% of their starting temperature, and then to 300 K in a few ps. VASP, in r²SCAN+rVV10 without spin, then relaxed each glass's atoms and volume at 0 K. Springs kept the hot anions from pairing. So fast a quench leaves more disorder than a real glass has, and the composition may really crystallise or unmix.", "cell": "Number 3 of 6. One cell's values scatter about the glass's.", "atoms_in_the_cell": {"Ge": 6, "Hf": 9, "O": 69, "Ta": 10, "Ti": 7}, "structure": {"method": "A learned potential's quench, last relaxed in r²SCAN+rVV10 by our DFT code.", "cubic_cell_side_angstrom": 11.101, "positions_angstrom": {"Ge": [[3.25, 0.29, 2.76], [4.13, 5.69, 1.35], [4.57, 3.65, 8.59], [6.41, 10.95, 8.93], [6.37, 7.42, 3.15], [8.6, 5.16, 6.46]], "Hf": [[9.96, 7.22, 3.67], [6.63, 4.15, 1.64], [6.15, 10.73, 4.47], [6.06, 7.79, 6.24], [8.4, 1.6, 2.81], [0.06, 4.03, 4.58], [3.1, 2.88, 0.52], [2.4, 5.61, 7.49], [6.31, 10.39, 1.25]], "O": [[5.55, 10.85, 10.45], [8.84, 3.52, 9.84], [7.5, 3.38, 3.14], [7.33, 8.76, 0.57], [6.17, 9.18, 2.93], [7.33, 9.27, 5.72], [1.11, 7.15, 7.07], [10.83, 10.64, 5.4], [8.24, 3.44, 6.41], [9.5, 5.36, 7.92], [10.91, 2.9, 7.93], [2.17, 9.67, 6.25], [3.33, 6.84, 2.41], [8.28, 0.22, 0.96], [4.22, 0.16, 4.18], [5.84, 3.03, 7.65], [1.77, 4.75, 3.7], [3.78, 10.3, 8.58], [3.12, 1.29, 6.52], [4.91, 9.56, 5.75], [4.27, 8.45, 10.65], [4.53, 5.36, 8.19], [4.93, 5.73, 10.89], [9.89, 8.36, 5.43], [3.25, 6.17, 5.72], [2.91, 3.5, 7.91], [4.04, 10.42, 1.43], [10.07, 2.46, 3.94], [9.8, 5.42, 5.19], [6.48, 1.51, 5.26], [5.35, 7.14, 4.53], [9.7, 9.51, 10.65], [0.77, 7.54, 10.93], [10.14, 0.38, 2.71], [8.2, 5.24, 0.98], [1.63, 9.86, 9.99], [7.45, 1.27, 9.1], [4.53, 4.01, 1.79], [8.03, 7.11, 3.49], [1.2, 4.33, 6.31], [0.98, 5.08, 8.91], [4.47, 3.06, 10.18], [10.79, 5.0, 10.92], [4.89, 7.92, 7.82], [2.74, 6.67, 9.33], [6.72, 6.99, 9.54], [0.96, 2.12, 5.26], [0.99, 7.47, 4.34], [10.9, 9.33, 7.93], [6.44, 0.65, 2.67], [9.45, 2.67, 1.24], [2.52, 4.99, 0.59], [7.31, 6.28, 6.48], [7.44, 9.53, 8.78], [9.62, 7.4, 9.44], [6.9, 2.5, 0.55], [1.18, 2.65, 10.91], [1.33, 0.99, 8.41], [0.55, 10.9, 0.79], [8.29, 11.07, 4.24], [5.85, 6.18, 2.04], [1.64, 11.0, 3.39], [5.74, 0.32, 7.41], [2.95, 0.91, 10.75], [10.11, 1.07, 10.11], [10.17, 8.68, 2.33], [10.48, 5.34, 2.78], [3.02, 1.89, 2.19], [8.54, 0.5, 6.84]], "Ta": [[7.2, 1.92, 6.87], [4.7, 7.0, 9.47], [1.52, 2.39, 7.08], [0.88, 0.9, 10.28], [8.46, 1.93, 10.67], [0.5, 8.71, 6.34], [2.48, 6.39, 4.06], [3.41, 10.18, 10.45], [3.7, 10.65, 6.73], [8.01, 8.21, 10.02]], "Ti": [[8.94, 10.26, 5.7], [10.98, 8.63, 9.73], [10.37, 4.25, 8.98], [9.78, 4.53, 1.26], [10.09, 10.22, 1.34], [0.22, 0.74, 4.11], [1.37, 5.91, 10.53]]}}, "density": {"method": "The volume that VASP's r²SCAN+rVV10 gave after the learned potential's quench.", "known_error": "It was 4% from the measured density (root mean square) in 45 oxide glasses and dense films.", "g_per_cm3": 6.42}, "thermal_conductivity": {"method": "Calculated by the harmonic theory of Allen and Feldman, in r²SCAN+rVV10 without spin, by our plane-wave PAW DFT code. That relaxed the cell's atoms again at its volume, to 0.003 eV/Å, and found its force constants by perturbation theory, at 500 eV and Γ. They were interpolated to 4×4×4 wavevectors, with the long-ranged forces of the Born charges. A mode's diffusivity sums its couplings to the others by the heat flux, and we gave that sum's delta function a Gaussian's standard deviation of 1.1 meV, which is four spacings of the lower half of the modes. The modes have Bose–Einstein statistics, and the structure is frozen at every temperature. Anharmonicity, the long free paths of sound waves, any electrons' heat and a film's interfaces are left out.", "known_error": "It usually reads low, and it failed its check on films. For about 55 bulk oxide glasses at room temperature, it gave a median 0.8 of the measured value, and 0.65 to 1.1 for eight in ten. About a quarter of those were measured as diffusivities, which we multiplied by our own heat capacities. For 19 oxide and nitride films the median was 0.8 too, but that range was 0.5 to 1.6, and it predicted the changes between one laboratory's films no better than assuming none. In–Zn and In–Ga–Zn oxides read 0.45 to 0.75, and no oxide of Hf or Zr could be checked. Other temperatures are nearly unchecked, and the cold values can be much lower still, as Si₃N₄'s was at 100 K.", "cautions": ["Some of these results are doubtful; see the notes after them."], "at_300_k_w_per_m_k": 0.692, "along_x_y_and_z_at_300_k_w_per_m_k": [0.722, 0.652, 0.703], "by_temperature_w_per_m_k": {"100 K": 0.359, "150 K": 0.486, "200 K": 0.576, "250 K": 0.643, "300 K": 0.692, "400 K": 0.757, "500 K": 0.795, "600 K": 0.819}, "notes_on_the_results": {"cautions": ["In this cell, some interpolated modes away from Γ are imaginary, and are left out."]}}, "dielectric_response": {"method": "Perturbation theory in r²SCAN+rVV10 by our DFT code, on a shifted 2×2×2 mesh, with the ions' part from the harmonic modes at Γ. One soft mode can dominate that part in a cell.", "known_error": "These weren't themselves checked against measurements. In 356 oxide cells both constants were a median 2% above those of a method in VASP, whose static constant erred by about 25% against measured oxides. That one was 1.6 to 1.8 times too high for five of nine films with much La or Zr, and only 0.4 to 0.6 of the four highest measured constants, those of Nb₂O₅, SrTa₂O₆, LaLuO₃ and a bismuth borate.", "electronic_dielectric_constant": 4.02, "static_dielectric_constant": 14.6, "mean_born_charges_e": {"Ge": 3.95, "Hf": 5.05, "O": -2.33, "Ta": 5.92, "Ti": 4.63}}, "run_times": ["r²SCAN+rVV10 relaxation, perturbation theory with a field and Allen–Feldman sums in our DFT code (101 atoms): 719 s on 16 vCPUs (AMD EPYC)."]}